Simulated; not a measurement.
{"what": "the O 1s XPS line, atom by atom", "series": ["the O 1s line in this stack, by the atom's bonds and depth, with typical atoms of the commonest and the most unlike bondings"], "stack": "SiO₂ on Si(001) (model 4)", "model": "The clean cell has 280 atoms and is 11.5 × 11.5 Å in the plane. It repeats 18 Å of Si and 16 Å of amorphous SiO₂, with no vacuum. In the plane the Si has r²SCAN's lattice constant (a = 5.444 Å). The film is one small, fully bonded network of about 2.2 g/cm³, which stands in for the glass. The channel's atoms with one, two and three bonds to O number 1, 5 and 6 at interface 1, and 3, 2 and 6 at interface 2. The cell is one of 48 networks that were annealed by switching bonds under a model of springs, with six H atoms on chosen sorts of site. The learned potential PET-MAD relaxed the lowest, and r²SCAN chose among eight for a low energy, a clean gap, a small field in the channel and a usual density. The cell was aged until 47 anneals and pushes with PET-MAD proposed nothing that r²SCAN put 0.01 eV lower. r²SCAN then relaxed its atoms and its period. A real interface has many local structures, and this is only one.", "method": "XPS binding energies by ΔSCF in VASP 6.6.1, with plane waves to 420 eV and PAW potentials, in the screened hybrid HSE06, the meta-GGA r²SCAN and the GGA PBEsol, each self-consistent. A binding energy is the total energy with one core electron taken from one atom, less the ground state's, with the atoms held. The valence electrons relax about the hole. The hole is spherical and has no spin, and the other core electrons are frozen, so there are no multiplets, spin–orbit splittings, satellites or widths. The structures were relaxed beforehand in our DFT code's HSE06. The runs have the one k-point (¼, ¼, ¼). The electron leaves the cell, and the hole's periodic images are removed by this study's own solution of Komsa and Pasquarello's model, with the layers' calculated optical permittivities. That leaves a lone hole at its nearest interface, with the thick layer on each side going on for ever, and with any layer of under 8.5 Å between them as it is. No layer has free carriers. The PAW files are H, O and Si_GW. VASP's warning from BRMIX comes once, as a charged cell's run starts from neutral atoms' densities, and is harmless there. Where mixing didn't settle, a run went on by direct minimisation, and any error from FEXCP is that first try's.", "known_errors": "Against measurements, this study's HSE06 values (r²SCAN's at metals) were off on average by 0.32 eV (28.4%) in 55 shifts of atoms at interfaces or defects (with the right sign in 50 of the 51 of 0.3 eV or more), 0.33 eV (12.1%) in 16 shifts between layers (with the right sign in 16 of the 16 of 0.3 eV or more) and 0.42 eV (42% of a typical shift of 1 eV) in 38 lines counted from another element's or from a metal's Fermi level. Our marks are 25% with nine right signs in ten for each of the first two groups, and 0.5 eV for the third. By those, the first misses. Without GeO₂'s values, whose miss led us to change Ge's PAW file, the first group was 0.29 eV (26.6%) off, and the first misses. 49 more measured values have no calculated one. A measured peak's assignment to a bonding is itself often inferred, and some were measured on another shell, as Ga's and Ge's 3d. Of the shifts in the first two groups, O's 12 were 0.50 eV (32.1%) off. As a test of the frozen core, HSE06's shifts between gas molecules were set against all-electron ΔSCF in PySCF: O 1s was, on average over 15 shifts, 0.02 eV (1%) off. In r²SCAN, a cell of twice the area moved six shifts in three clean stacks by up to 0.04 eV (4% of a shift of 1 eV), and a 4 × 4 mesh of k-points by up to 0.01. A shift between two layers includes this model's interface dipole. Its error can only be judged from the band offsets, which have the functional's own error too. In our DFT code's HSE06 its barrier for holes from Si into amorphous SiO₂, as a mean over its interfaces, is 0.81 eV (18%) under the median of 4 laboratories' measurements.", "conventions": "A shift is positive where the binding energy is higher, and counts from a layer's mean line in the clean stack: O 1s from that of the amorphous SiO₂. A mean line is that of the layer's regular inner atoms, with their mean initial state and the mean screening of up to three of them. A shift's initial-state part is that of the core's Kohn–Sham level in the ground state, and its final-state part is the rest, which comes from how the hole is screened. Each binding energy is calculated as a difference from the same line in a gas, and put on an absolute scale by the measured O 1s at 539.9 eV in H₂O (as given in Huang, J. Chem. Theory Comput., 20, 7990, 2024). A shift uses no measured value. The valence edge of Si is its bulk's, at the layer's middle in the clean stack, in each functional's own bands, and a crystal's includes spin–orbit coupling. Its distance from this cell's last filled level is our DFT code's, with r²SCAN's for PBEsol. A measurement from the Fermi level is higher by that level's height over the edge. An IAO charge is an atom's charge in our DFT code's intrinsic atomic orbitals, in HSE06, without the hole. Atoms keep their numbers in the clean stack. A depth counts from the plane that divides two layers, which an interface's own atoms can lie on either side of. Both interfaces are Si(001) under SiO₂.", "mean_lines": [{"line": "O 1s", "layer": "amorphous SiO₂", "inner_atoms": 60, "of_which_a_hole_counts_in_the_mean": 3, "shift_eV": "the zero", "O 1s binding energy from the valence edge of Si, eV": {"HSE06": 532.27, "r²SCAN": 532.61, "PBEsol": 532.78}, "standard_deviation_of_their_initial_state_shifts_in_PBEsol_eV": 0.14, "slope_of_the_layer's_initial_state_shifts_along_z_in_PBEsol_eV_per_nm": 0.17, "part of the line that is screening by the other layers, in the continuum model, eV": -0.17}], "atoms_with_a_hole": [{"atom": "O179", "place": "1.2 Å into the Si from interface 1", "bonds_angstrom": {"Si133": 1.63, "Si106": 1.661}, "bond_angles_degrees": [133], "iao_charge": -0.9, "O 1s shift, eV": {"HSE06": -1.28, "r²SCAN": -1.32, "PBEsol": -1.3}, "parts_of_PBEsol's_shift_eV": {"initial_state": 0.14, "final_state": -1.44}}, {"atom": "O216", "place": "6.5 Å into the amorphous SiO₂ from interface 1", "bonds_angstrom": {"Si156": 1.61, "Si167": 1.627}, "bond_angles_degrees": [139], "iao_charge": -0.93, "O 1s shift, eV": {"HSE06": 0.04, "r²SCAN": 0.03, "PBEsol": 0.02}, "parts_of_PBEsol's_shift_eV": {"initial_state": 0.09, "final_state": -0.07}}, {"atom": "O221", "place": "7.4 Å into the amorphous SiO₂ from interface 1", "bonds_angstrom": {"Si115": 1.628, "Si113": 1.637}, "bond_angles_degrees": [127], "iao_charge": -0.92, "O 1s shift, eV": {"HSE06": 0.07, "r²SCAN": 0.05, "PBEsol": 0.05}, "parts_of_PBEsol's_shift_eV": {"initial_state": 0.04, "final_state": 0.01}}, {"atom": "O125", "place": "7.5 Å into the amorphous SiO₂ from interface 1", "bonds_angstrom": {"H126": 0.961, "Si142": 1.605}, "bond_angles_degrees": [121], "iao_charge": -0.85, "O 1s shift, eV": {"HSE06": 0.05, "r²SCAN": 0.03, "PBEsol": -0.01}, "parts_of_PBEsol's_shift_eV": {"initial_state": -0.43, "final_state": 0.42}}, {"atom": "O189", "place": "7.5 Å into the amorphous SiO₂ from interface 2", "bonds_angstrom": {"Si155": 1.621, "Si113": 1.624}, "bond_angles_degrees": [125], "iao_charge": -0.93, "O 1s shift, eV": {"HSE06": 0.01, "r²SCAN": -0.01, "PBEsol": 0.0}, "parts_of_PBEsol's_shift_eV": {"initial_state": -0.07, "final_state": 0.07}}, {"atom": "O129", "place": "3.3 Å into the amorphous SiO₂ from interface 2", "bonds_angstrom": {"H130": 0.958, "Si153": 1.609}, "bond_angles_degrees": [120], "iao_charge": -0.84, "O 1s shift, eV": {"HSE06": 0.12, "r²SCAN": 0.11, "PBEsol": 0.03}, "parts_of_PBEsol's_shift_eV": {"initial_state": -0.15, "final_state": 0.18}}, {"atom": "O244", "place": "2.5 Å into the amorphous SiO₂ from interface 2", "bonds_angstrom": {"Si163": 1.613, "Si153": 1.613}, "bond_angles_degrees": [142], "iao_charge": -0.93, "O 1s shift, eV": {"HSE06": -0.21, "r²SCAN": -0.23, "PBEsol": -0.26}, "parts_of_PBEsol's_shift_eV": {"initial_state": 0.02, "final_state": -0.28}}], "agreement_of_the_functionals_on_those_shifts": {"margin": 0.1, "all methods": {"on_each_atom's_sign": {"agree": 2, "disagree": 0, "too_close_to_tell": 5}, "on_each_pair's_order": {"agree": 11, "disagree": 0, "too_close_to_tell": 10}}, "r²SCAN against HSE06": {"on_each_atom's_sign": {"agree": 3, "disagree": 0, "too_close_to_tell": 4}, "on_each_pair's_order": {"agree": 12, "disagree": 0, "too_close_to_tell": 9}, "mean_difference": -0.02, "mean_absolute_difference_as_percent_of_the_mean_size": 7.9, "mean_absolute_difference_in_changes_between_atoms_as_percent_of_their_mean_size": 2.3}, "PBEsol against HSE06": {"on_each_atom's_sign": {"agree": 2, "disagree": 0, "too_close_to_tell": 5}, "on_each_pair's_order": {"agree": 11, "disagree": 0, "too_close_to_tell": 10}, "mean_difference": -0.0386, "mean_absolute_difference_as_percent_of_the_mean_size": 15.2, "mean_absolute_difference_in_changes_between_atoms_as_percent_of_their_mean_size": 7.3}}, "PBEsol's initial-state shifts of all the O atoms, with no hole": [{"layer": "amorphous SiO₂", "bonded_to": "one H and one Si", "atoms": 2, "mean_eV": -0.29, "range_eV": [-0.43, -0.15]}, {"layer": "amorphous SiO₂", "bonded_to": "two Si", "atoms": 107, "mean_eV": 0.01, "range_eV": [-0.25, 0.47]}], "median minutes for one hole on 32 CPUs, with each functional starting from the last one's orbitals": {"PBEsol": 6.9, "r²SCAN": 8.0, "HSE06": 31.4}, "run_times": ["single points of the ground state in VASP, in PBEsol, then r²SCAN, then HSE06 (280 atoms): 2,875 s on 32 vCPUs (AMD EPYC).", "single points with a core hole in VASP, in PBEsol, then r²SCAN, then HSE06, 7 runs (280 atoms): 1,656 to 4,889 s each on 32 vCPUs (AMD EPYC, Intel Xeon)."]}